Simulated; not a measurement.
{"formula": "V3CrIr4", "space_group": "Cmmm", "property": "plasma frequency and Fermi velocity", "method": {"name": "r²SCAN", "program": "The DFT code and BoltzTraP2 26.3.1", "known_error": "In our tests on 28 metals, its plasma frequencies missed the measured ones by 13% in the median and were mostly too high, most of all in the magnets Fe and FeSn, at 1.7 and 2.6 times the measured."}, "notes": ["BoltzTraP2 interpolated the bands from 778 irreducible k-points. The sums over the Fermi surface are at 300 K, without spin–orbit coupling. The plasma frequency is Drude's, unscreened. All electrons are taken to have one mean free path λ, which isn't calculated. Correlations that make electrons heavier are left out.", "These are the figures of the magnetic order that is given, and can change much with that order.", "The remaining notes are on the crystal's structure and ground state.", "r²SCAN puts the magnetic metals Cr, Fe and Co too low in energy beside many of their compounds, so one that has been made can seem unstable, most of all where that element is among its competing phases.", "r²SCAN can give a metal moments that are too large, or that the real one lacks, and can choose the wrong order."], "structure": {"cell": {"a": 7.184, "b": 7.777, "c": 3.918}, "sites": [["V", "2a", 0, 0, 0], ["V", "4j", 0, 0.2755, 0.5], ["Cr", "2b", 0.5, 0, 0], ["Ir", "4e", 0.25, 0.25, 0], ["Ir", "4h", 0.2309, 0, 0.5]], "relaxed_in": "r²SCAN", "starting_structure": "a calculated one, made by putting other elements into a structure from the Materials Project or the Crystallography Open Database and relaxing it with the learned potential PET-OMat"}, "values": {"plasma_frequency_eV": 4.11, "rms_fermi_velocity_1e5_m_per_s": 3.54, "resistivity_times_mean_free_path_1e-16_ohm_m2": 11.6, "lowest_plasma_frequency_eV": 3.77, "highest_plasma_frequency_eV": 4.61, "resistivity_times_mean_free_path_along_best_axis_1e-16_ohm_m2": 9.33, "resistivity_times_mean_free_path_along_worst_axis_1e-16_ohm_m2": 13.8, "spin_polarisation_of_current_percent": 6}, "ground_state": {"method": "r²SCAN", "program": "dft", "energy_above_hull_meV_per_atom": 24, "magnetic_order": "ferrimagnetic"}, "notes_on_the_results": {"notes": ["The plasma frequency is 4.61 eV along c, 3.90 along a and 3.77 along b, with a root mean square of 4.11.", "The resistivity times λ is 9.33 × 10⁻¹⁶ Ω m² along c, 12.7 along a and 13.8 along b, with a harmonic mean of 11.6.", "The mean plasma frequency is 2.99 eV for the majority spin and 2.82 eV for the minority spin, which add in squares. In these sums the two spins have 0.39 and 0.31 states per eV and atom, with root-mean-square velocities of 3.46 and 3.64 × 10⁵ m/s. With one relaxation time, the current's spin polarisation is 6%, in favour of the majority spin."]}, "run_times": {"this_property": ["r²SCAN single point with band energies, 6 runs (8 atoms, 784 k-points, spin-polarised): from 19 s (bands at 389 k-points) to 33 s (bands at 320 k-points) on 16 vCPUs (AMD EPYC), summing to 2.5 min.", "BoltzTraP2, band interpolation and Boltzmann transport, 3 runs (8 atoms, 20 bands): from 7 s (124 irreducible k-points) to 11 s (778 irreducible k-points) on 4 vCPUs (AMD EPYC), summing to 26 s.", "Together these used 41 vCPU-minutes."]}}